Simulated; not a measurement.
{"formula": "Fe2AsI8", "space_group": "Cm", "property": "electric field gradients and quadrupole couplings", "method": {"name": "r²SCAN+U+rVV10 (U = 2.5 eV on Fe)", "program": "dft", "known_error": "In our tests on 74 crystals, none a known magnet or with a U, 83 quadrupole couplings lay typically 10% from the measured ones, but small ones can be far off, and in four salts with nearly degenerate d orbitals Fe's Mössbauer splittings were mostly 1.6 to 3 times too large."}, "notes": ["The gradients are for atoms at rest. Vzz is the tensor's principal value of largest size. A coupling is the size of eQVzz/h, for the isotope's tabulated quadrupole moment Q (Stone, IAEA, INDC(NDS)-0833, 2021). A site's number counts its element's sites in the structure's order.", "Spin–orbit coupling is left out, which can move the gradients at and beside I. In our tests it moved some heavy elements' by next to nothing, and Bi's in Bi₂Se₃ by over half.", "The gradients are those of the magnetic state, whose order, uneven filling of the orbitals or slight distortion can give a site a gradient or an asymmetry that the structure's symmetry forbids. Where it makes a site's atoms differ, the largest is given. An NQR line leaves out the hyperfine field of that order, which would split it.", "The remaining notes are on the crystal's structure and ground state.", "In our tests on five chlorides and bromides, the gap in r²SCAN with a U was up to 1.5 eV too narrow.", "With spin–orbit coupling a gap in r²SCAN+U+rVV10 is usually too narrow, so it needn't be nearer the real one than the gap without.", "r²SCAN+U+rVV10 can choose the wrong magnetic order, or give one to a crystal that really has none.", "With a U, an order of the d orbitals can distort a crystal far more than it really does."], "caution": "Some of these results are doubtful; see the notes after them.", "structure": {"cell": {"a": 14.559, "b": 8.435, "c": 6.867, "beta": 91.46}, "sites": [["Fe", "2a", 0, 0, 0], ["Fe", "2a", 0.3472, 0, 0.209], ["As", "2a", 0.1683, 0, 0.608], ["I", "2a", 0.0044, 0, 0.3871], ["I", "2a", 0.3502, 0, 0.8349], ["I", "2a", 0.5142, 0, 0.3118], ["I", "2a", 0.8337, 0, 0.8797], ["I", "4b", 0.0994, 0.2361, 0.843], ["I", "4b", 0.2593, 0.2389, 0.3529]], "relaxed_in": "r²SCAN+U+rVV10 (U = 2.5 eV on Fe)", "starting_structure": "a calculated one from the Open Quantum Materials Database"}, "values": {"sites": {"Fe1": {"Vzz_1e21_V_per_m2": 15.7, "asymmetry": 0.66}, "Fe2": {"Vzz_1e21_V_per_m2": -3.04, "asymmetry": 0.95}, "As": {"Vzz_1e21_V_per_m2": -2.12, "asymmetry": 0.88, "isotope": "75As", "quadrupole_coupling_size_MHz": 16.0, "highest_NQR_line_MHz": 8.94}, "I1": {"Vzz_1e21_V_per_m2": 58.3, "asymmetry": 0.59, "Vzz_axis": "towards a neighbouring As", "isotope": "127I", "quadrupole_coupling_size_MHz": 969, "highest_NQR_line_MHz": 274}, "I2": {"Vzz_1e21_V_per_m2": 35.4, "asymmetry": 0.88, "Vzz_axis": "at 29° to its shortest bond (to Fe)", "isotope": "127I", "quadrupole_coupling_size_MHz": 589, "highest_NQR_line_MHz": 159}, "I3": {"Vzz_1e21_V_per_m2": 30.2, "asymmetry": 0.0, "Vzz_axis": "towards a neighbouring Fe", "isotope": "127I", "quadrupole_coupling_size_MHz": 502, "highest_NQR_line_MHz": 151}, "I4": {"Vzz_1e21_V_per_m2": 29.1, "asymmetry": 0.22, "Vzz_axis": "towards a neighbouring Fe", "isotope": "127I", "quadrupole_coupling_size_MHz": 483, "highest_NQR_line_MHz": 144}, "I5": {"Vzz_1e21_V_per_m2": 52.3, "asymmetry": 0.76, "Vzz_axis": "towards a neighbouring As", "isotope": "127I", "quadrupole_coupling_size_MHz": 870, "highest_NQR_line_MHz": 240}, "I6": {"Vzz_1e21_V_per_m2": -35.2, "asymmetry": 0.1, "Vzz_axis": "at 90° to its shortest bond (to Fe)", "isotope": "127I", "quadrupole_coupling_size_MHz": 586, "highest_NQR_line_MHz": 175}}}, "ground_state": {"method": "r²SCAN+U+rVV10", "program": "dft", "energy_above_hull_meV_per_atom": 86, "magnetic_order": "antiferromagnetic"}, "notes_on_the_results": {"notes": ["By Löwdin's projections, I1's p orbital along the axis of Vzz holds 1.46 electrons, and the two across it 1.89 each on average; I2's p orbital along the axis of Vzz holds 1.60 electrons, and the two across it 1.84 each on average; I5's p orbital along the axis of Vzz holds 1.47 electrons, and the two across it 1.87 each on average. These counts move charge from anions to cations, so they compare only between sites with like neighbours, and to about 0.03 electron. In our tests such counts followed large changes of a gradient, but not always those of about 10%.", "Where the asymmetry is near 1, Vzz's sign and axis say little.", "The remaining notes are on the crystal's structure and ground state.", "The crystal's relaxation began in space group C2/m with 11 atoms in the primitive cell, and didn't keep that symmetry.", "The electrons with a U may settle in several states, and this is the lowest that a search found in this cell.", "The ground state's band edges weren't searched for again with spin–orbit coupling, so its gap with that may be too wide."]}, "run_times": {"this_property": ["r²SCAN+U+rVV10 single point with electric field gradients (22 atoms, 48 k-points, spin-polarised): 3.7 min on 16 vCPUs (Intel Xeon).", "r²SCAN+U+rVV10 single point (22 atoms, 48 k-points, spin-polarised): 3.5 min on 16 vCPUs (Intel Xeon).", "Together these used 1.9 vCPU-hours."]}}